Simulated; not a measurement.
{"formula": "KLa5Te8", "space_group": "I-4", "property": "Bader charges", "method": {"name": "r²SCAN+rVV10, with Bader's analysis of the density", "program": "our DFT code", "known_error": "In our tests on over 100 crystals, our DFT code's and VASP's mean charges of an element differed by 0.01 e in the median, and by about 0.3 e at most, in perchlorates, where our DFT code's match a calculation with all the electrons."}, "notes": ["A Bader charge is not an oxidation state: in a salt it's usually smaller, and in an alloy it also counts how the atoms share the space.", "Our own script averages the atoms' charges, and gives any maximum of the density on a bond between two like atoms of a non-metal or metalloid to those atoms.", "The values leave out spin–orbit coupling.", "The remaining notes are on the crystal's structure and ground state.", "The gap in r²SCAN+rVV10 is typically 20 to 30% too narrow, by our tests.", "With spin–orbit coupling a gap in r²SCAN+rVV10 is usually too narrow, so it needn't be nearer the real one than the gap without."], "values": {"mean_charges_e": {"K": 0.76, "La": 1.72, "Te": -1.17}, "mean_basin_volumes_Å3": {"K": 19.2, "La": 23.3, "Te": 40.6}}, "structure": {"cell": {"a": 9.745, "c": 9.7}, "sites": [["K", "2a", 0, 0, 0], ["La", "2c", 0, 0.5, 0.25], ["La", "8g", 0.1292, 0.2531, 0.6286], ["Te", "8g", 0.0751, 0.1787, 0.3089], ["Te", "8g", 0.0786, 0.3322, 0.9511]], "relaxed_in": "r²SCAN+rVV10", "starting_structure": "a calculated one from the Alexandria database"}, "ground_state": {"method": "r²SCAN+rVV10", "program": "our DFT code", "energy_above_hull_meV_per_atom": 0, "magnetic_order": "none"}, "run_times": {"this_property": ["Our DFT code, r²SCAN+rVV10 single point with Bader charges (14 atoms, 96 k-points): 40 s on 16 vCPUs (Intel Xeon)."]}}